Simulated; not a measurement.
{"material": "amorphous SiO₂/largely crystalline HfO₂ with an oxide layer of B, at 10.9×10¹⁴ cations/cm²", "family": "thinner and thicker dipole layers between amorphous silica and largely crystalline hafnia", "design": {"dopant": "B", "codopant": null, "share": 50, "cations": 12}, "added_cations_1e14_per_cm2": {"B": 10.88}, "method": "Learned potentials made this structure. NEP89 quenched the two films, and PET-MAD relaxed them, and then, with every mass set to 25 u, melted the middle of the stack at 5000 K, held it at 3200 K for 4.5 ps, cooled it to 1400 K in 9 ps and then to 100 K, and relaxed it. r²SCAN at 500 eV (PAW, Γ point, dipole correction) then relaxed it for up to 12 steps, towards 0.12 eV/Å. Atoms tagged 0 stayed where the potentials put them, and those tagged 2 moved as one body. The undoped stacks' and crystalline oxides' values were calculated beforehand in the DFT code, with the same PAW files. A threshold shift is the vacuum step of a blank, which is the same stack with a layer of HfO₂, less this stack's. The blank's layer has as many cations as this one. What HSE06 adds to the blank is taken from a blank with eight. No cell was tested for whether bonds still join the silica to the hafnia.", "check_against_measurements": "At this dose the method failed its check. With La, Al and Y, mean shifts from the blank were 0.37 V off, where predicting no shift gives 0.29, though the three came out in the measured order. From the stack with no layer, which wasn't the check's zero, they were 0.20 V off. The measured values were interpolated or scaled from other doses, and the other elements and quantities are unchecked at this one. No measured shift was compared for B.", "limits": "There is no silicon channel, gate metal or fixed charge, and the layer was put at the interface by hand. The potentials have no explicit long-range electrostatics. PET-MAD's energies favour large dipoles more than r²SCAN's do, so it probably exaggerates differences between layers. The slab's free faces can set its gap. The melt's height is fixed by an assumed volume for each oxide, which the added thickness mostly repeats.", "note": "This is one small glass. Its step scatters from glass to glass by 0.6 to 1.2 V, depending on the layer, so only the mean of many is a prediction. A state's shares are as the DFT code divides it among the atoms, and another division would give other shares.", "zero_of_the_shifts": "The blank only adds HfO₂ to HfO₂, which should shift nothing, yet its vacuum step lies 0.41 ± 0.05 V from that of the stack with no layer, for an unknown cause. So the zero of these shifts is unsure by about that much, and those from the blank were mostly more negative than the measured ones. This layer's mean shift is negative from the blank and positive from the stack with no layer, so the calculation doesn't show which way it moves a threshold.", "threshold_shift_of_all_cells_V": {"mean": -0.184, "standard_error": 0.105, "cells": 127, "mean_from_the_stack_with_no_layer": 0.22}, "r2SCAN": {"vacuum_step_hafnia_less_silica_eV": -0.934, "slab_gap_eV": 4.527, "highest_filled_state_shares": {"O": 0.94, "Si": 0.0, "Hf": 0.03, "B": 0.03}, "lowest_empty_state_shares": {"O": 0.4, "Si": 0.0, "Hf": 0.6, "B": 0.0}, "threshold_shift_V": -0.178, "largest_force_left_eV_per_angstrom": 1.268, "dopants": {"B": {"effective_coordination_number": 3.04, "oxygen_bond_angstrom": 1.382, "share_of_its_oxygens_on_Si": 0.44, "share_of_its_oxygens_on_Hf": 0.3}}, "Si_O_Si_bridges": 42, "oxygens_on_one_Si": 12, "O_O_bonds": 0}, "structure_from_the_learned_potentials": {"cell_angstrom": [10.5, 10.5, 30.0], "elements": "O O O Si O Si Si Si O O O O O O Si O Si Si O O O O O O Si O Si O O Si Si Si O Si O O O Si Si O O O O O O O O Si O O O Si O Si O O O O O O Si O Si O Si O Si O Si O Si O O O O O O O Hf O O O O O O Hf Hf Hf O Hf O Hf O O Hf O O O O O O O O O O Hf O O Hf O O O O Hf O Hf Hf O O O O Hf O Hf O O Hf O O O Hf Hf O O Hf Hf Hf Hf O Hf Hf O O Hf O B B B O B O O O O B O O O O B O O B B O B B O B O O O B O", "tags": "101000111111111001111000110001010101111100111011101011100000001001110000112112112122122211111222121211211222112211112222212112211111212222212221111111111111111111111111111111", "positions_angstrom": [[1.505, 2.335, 11.869], [4.009, 0.845, 5.882], [1.636, 4.694, 10.328], [4.506, 9.771, 5.997], [3.148, 3.468, 6.349], [2.521, 4.906, 6.946], [3.192, 4.808, 9.877], [8.924, 3.007, 9.344], [6.485, 6.39, 16.754], [1.088, 8.029, 10.257], [7.499, 1.374, 12.038], [8.923, 6.261, 12.075], [0.275, 4.709, 17.442], [5.078, 3.927, 14.654], [6.123, 9.271, 11.568], [4.399, 2.02, 8.242], [7.486, 9.611, 6.188], [4.078, 1.895, 9.825], [6.068, 9.748, 9.99], [2.931, 0.833, 10.302], [10.473, 7.076, 17.332], [7.993, 0.663, 6.047], [10.472, 0.589, 6.431], [8.596, 8.468, 5.774], [1.507, 9.228, 15.966], [6.917, 6.357, 10.728], [9.773, 7.464, 6.33], [3.448, 8.718, 5.286], [9.188, 4.302, 8.459], [2.009, 0.816, 11.667], [3.411, 1.947, 6.944], [6.35, 3.395, 13.83], [0.634, 7.739, 5.44], [0.787, 3.667, 11.288], [2.069, 1.305, 7.603], [2.45, 9.428, 14.69], [0.854, 10.12, 11.712], [8.141, 7.331, 11.188], [10.176, 5.976, 13.021], [7.479, 3.161, 10.01], [2.666, 6.396, 6.238], [0.243, 10.16, 8.827], [7.537, 8.598, 12.002], [3.718, 3.37, 10.309], [0.376, 4.614, 12.517], [9.349, 5.873, 6.257], [5.069, 8.04, 11.527], [1.252, 8.479, 11.821], [9.046, 8.142, 10.096], [8.902, 1.745, 8.325], [5.862, 10.325, 12.791], [9.834, 4.478, 6.971], [4.162, 5.862, 10.609], [6.648, 2.479, 11.175], [10.046, 3.002, 10.488], [1.863, 9.152, 7.126], [10.144, 7.732, 7.907], [6.03, 9.548, 5.415], [9.42, 3.087, 6.165], [0.948, 4.583, 7.12], [9.185, 1.55, 6.725], [3.348, 5.159, 8.303], [5.401, 6.865, 10.451], [7.209, 9.273, 7.751], [2.166, 7.961, 6.011], [5.442, 1.606, 10.591], [10.381, 8.573, 9.27], [6.102, 3.576, 12.234], [1.078, 0.036, 7.487], [4.611, 9.432, 7.594], [5.838, 8.989, 8.549], [5.655, 7.423, 8.938], [9.017, 3.521, 15.819], [3.135, 0.9, 20.99], [1.686, 4.378, 24.662], [3.469, 2.365, 15.786], [8.36, 7.836, 20.806], [4.125, 0.869, 24.712], [1.97, 9.635, 20.626], [3.04, 4.521, 20.425], [1.721, 2.631, 22.705], [4.728, 4.824, 17.293], [1.685, 0.878, 24.658], [6.937, 7.872, 24.663], [4.307, 7.192, 17.167], [5.562, 4.372, 23.189], [0.314, 4.374, 23.186], [8.23, 6.121, 24.286], [0.598, 4.202, 21.064], [7.162, 2.704, 20.608], [0.004, 8.634, 15.563], [1.905, 6.229, 20.601], [3.381, 2.474, 19.015], [4.127, 4.371, 24.713], [5.562, 0.87, 23.19], [9.375, 0.874, 24.714], [0.147, 6.111, 19.607], [1.723, 9.622, 22.704], [8.602, 9.627, 18.962], [9.378, 4.373, 24.712], [5.456, 6.137, 19.367], [0.568, 2.492, 19.125], [9.694, 2.626, 22.896], [9.802, 1.519, 16.912], [2.294, 8.398, 17.04], [8.229, 9.621, 24.288], [9.699, 9.626, 22.899], [4.446, 2.621, 22.899], [7.232, 9.642, 20.521], [0.57, 0.81, 20.997], [6.972, 6.123, 22.703], [9.697, 6.123, 22.893], [0.592, 8.003, 21.059], [4.628, 4.156, 19.155], [3.167, 7.901, 20.981], [10.005, 4.236, 19.245], [8.228, 2.623, 24.289], [4.447, 9.62, 22.896], [6.973, 9.617, 22.706], [6.937, 4.375, 24.659], [1.687, 7.872, 24.656], [9.926, 0.739, 19.215], [1.723, 6.12, 22.7], [9.794, 7.942, 19.362], [9.67, 5.502, 14.534], [4.447, 6.12, 22.896], [0.311, 0.876, 23.189], [5.885, 0.869, 21.073], [8.617, 3.043, 18.171], [5.812, 4.301, 21.036], [4.474, 7.996, 19.402], [1.991, 2.625, 20.58], [9.379, 7.871, 24.709], [8.4, 1.093, 20.496], [0.314, 7.872, 23.184], [5.565, 7.87, 23.189], [2.978, 6.12, 24.285], [2.977, 2.622, 24.288], [4.127, 7.87, 24.713], [7.082, 6.191, 20.536], [2.978, 9.619, 24.287], [6.971, 2.621, 22.706], [6.934, 0.871, 24.659], [4.53, 0.843, 19.516], [2.937, 0.464, 12.97], [8.787, 4.466, 14.855], [2.804, 7.1, 17.348], [7.643, 6.902, 17.239], [6.446, 1.764, 14.111], [0.522, 1.322, 16.255], [5.901, 2.52, 19.076], [2.72, 8.636, 12.49], [8.056, 6.729, 18.553], [3.348, 9.736, 19.11], [6.63, 0.929, 13.032], [2.634, 3.784, 14.402], [8.429, 7.633, 16.335], [2.734, 6.871, 18.823], [5.819, 9.653, 19.096], [3.872, 3.428, 14.95], [0.535, 7.372, 12.825], [5.867, 7.962, 21.028], [2.765, 9.671, 13.407], [5.172, 6.095, 17.093], [1.182, 0.203, 16.587], [9.784, 7.777, 16.338], [2.236, 2.728, 15.217], [0.982, 2.267, 15.4], [9.103, 2.774, 16.935], [8.284, 4.444, 20.391], [2.079, 6.054, 16.676], [0.582, 9.581, 19.088], [0.813, 5.884, 17.111], [7.629, 4.329, 14.152]]}, "structure_after_r2SCAN": {"cell_angstrom": [10.5, 10.5, 30.0], "elements": "O O O Si O Si Si Si O O O O O O Si O Si Si O O O O O O Si O Si O O Si Si Si O Si O O O Si Si O O O O O O O O Si O O O Si O Si O O O O O O Si O Si O Si O Si O Si O Si O O O O O O O Hf O O O O O O Hf Hf Hf O Hf O Hf O O Hf O O O O O O O O O O Hf O O Hf O O O O Hf O Hf Hf O O O O Hf O Hf O O Hf O O O Hf Hf O O Hf Hf Hf Hf O Hf Hf O O Hf O B B B O B O O O O B O O O O B O O B B O B B O B O O O B O", "tags": "101000111111111001111000110001010101111100111011101011100000001001110000112112112122122211111222121211211222112211112222212112211111212222212221111111111111111111111111111111", "positions_angstrom": [[1.546, 2.436, 11.904], [4.009, 0.845, 5.882], [1.661, 4.761, 10.315], [4.506, 9.771, 5.997], [3.148, 3.468, 6.349], [2.521, 4.906, 6.946], [3.221, 4.86, 9.882], [8.963, 3.002, 9.341], [7.369, 7.346, 17.115], [1.235, 8.122, 10.23], [7.576, 1.288, 12.006], [8.872, 6.458, 12.363], [0.932, 5.724, 17.674], [5.942, 4.137, 14.929], [6.13, 9.339, 11.544], [4.399, 2.02, 8.242], [7.486, 9.611, 6.188], [4.131, 1.954, 9.844], [5.999, 9.812, 9.966], [2.983, 0.9, 10.328], [11.35, 8.103, 17.678], [7.993, 0.663, 6.047], [10.472, 0.589, 6.431], [8.596, 8.468, 5.774], [2.418, 9.905, 16.003], [7.0, 6.417, 10.754], [9.773, 7.464, 6.33], [3.448, 8.718, 5.286], [9.188, 4.302, 8.459], [2.053, 0.917, 11.686], [3.411, 1.947, 6.944], [6.947, 3.343, 13.962], [0.634, 7.739, 5.44], [0.81, 3.732, 11.264], [2.069, 1.305, 7.603], [3.304, 9.539, 14.679], [0.921, 10.207, 11.706], [8.198, 7.402, 11.266], [10.27, 6.099, 13.051], [7.539, 3.161, 10.037], [2.666, 6.396, 6.238], [0.243, 10.16, 8.827], [7.582, 8.741, 11.924], [3.734, 3.422, 10.302], [0.328, 4.719, 12.431], [9.349, 5.873, 6.257], [5.132, 8.063, 11.536], [1.369, 8.592, 11.804], [9.195, 8.076, 10.175], [8.902, 1.745, 8.325], [5.868, 10.368, 12.796], [9.834, 4.478, 6.971], [4.226, 5.883, 10.61], [6.768, 2.495, 11.249], [10.126, 2.993, 10.442], [1.863, 9.152, 7.126], [10.144, 7.732, 7.907], [6.03, 9.548, 5.415], [9.42, 3.087, 6.165], [0.948, 4.583, 7.12], [9.185, 1.55, 6.725], [3.348, 5.159, 8.303], [5.468, 6.884, 10.468], [7.209, 9.273, 7.751], [2.166, 7.961, 6.011], [5.469, 1.745, 10.69], [10.456, 8.564, 9.276], [6.526, 3.608, 12.409], [1.078, 0.036, 7.487], [4.611, 9.432, 7.594], [5.838, 8.989, 8.549], [5.655, 7.423, 8.938], [9.46, 4.073, 16.367], [4.158, 1.895, 21.332], [2.728, 5.398, 25.009], [3.995, 3.217, 16.158], [9.381, 8.823, 21.136], [5.167, 1.889, 25.059], [2.976, 10.645, 20.948], [4.054, 5.554, 20.755], [2.764, 3.651, 23.052], [5.64, 5.778, 17.646], [2.727, 1.898, 25.005], [7.98, 8.892, 25.01], [5.19, 8.139, 17.508], [6.605, 5.392, 23.536], [1.357, 5.395, 23.534], [9.273, 7.141, 24.634], [1.62, 5.236, 21.398], [8.183, 3.675, 20.942], [0.883, 9.318, 15.708], [2.894, 7.242, 20.945], [4.408, 3.48, 19.384], [5.17, 5.391, 25.06], [6.605, 1.89, 23.537], [10.418, 1.894, 25.061], [1.172, 7.093, 19.876], [2.766, 10.643, 23.051], [9.608, 10.654, 19.339], [10.421, 5.393, 25.059], [6.422, 7.144, 19.709], [1.644, 3.514, 19.468], [10.736, 3.646, 23.244], [10.829, 2.208, 17.236], [3.177, 9.349, 17.258], [9.271, 10.641, 24.635], [10.741, 10.646, 23.246], [5.488, 3.641, 23.246], [8.25, 10.636, 20.883], [1.601, 1.843, 21.352], [8.015, 7.143, 23.05], [10.739, 7.143, 23.24], [1.601, 9.006, 21.38], [5.642, 5.144, 19.515], [4.192, 8.922, 21.339], [11.015, 5.209, 19.583], [9.27, 3.643, 24.636], [5.49, 10.64, 23.243], [8.016, 10.637, 23.052], [7.98, 5.395, 25.006], [2.729, 8.892, 25.003], [10.903, 1.79, 19.608], [2.766, 7.14, 23.047], [10.802, 8.964, 19.681], [10.008, 5.641, 14.61], [5.49, 7.141, 23.243], [1.354, 1.896, 23.536], [6.895, 1.887, 21.417], [9.718, 3.563, 18.716], [6.851, 5.303, 21.373], [5.461, 9.014, 19.746], [3.028, 3.64, 20.934], [10.421, 8.891, 25.056], [9.414, 2.05, 20.976], [1.357, 8.892, 23.531], [6.608, 8.89, 23.536], [4.021, 7.14, 24.632], [4.02, 3.642, 24.635], [5.17, 8.89, 25.06], [8.07, 7.204, 20.858], [4.021, 10.639, 24.634], [8.013, 3.641, 23.053], [7.977, 1.892, 25.006], [5.544, 1.841, 19.864], [2.988, 0.59, 12.978], [9.316, 4.547, 15.078], [3.686, 8.092, 17.713], [8.536, 7.848, 17.566], [6.72, 1.712, 14.162], [1.372, 2.107, 16.299], [6.926, 3.516, 19.41], [2.818, 8.751, 12.514], [8.967, 7.771, 18.88], [4.346, 10.748, 19.432], [6.742, 0.894, 13.057], [3.512, 4.462, 14.444], [9.308, 8.492, 16.584], [3.643, 8.004, 19.189], [6.828, 10.651, 19.459], [4.635, 3.995, 15.178], [0.646, 7.456, 12.754], [6.886, 8.961, 21.371], [3.074, 9.787, 13.385], [6.059, 7.056, 17.438], [2.126, 1.001, 16.196], [10.649, 8.642, 16.597], [2.888, 3.621, 15.378], [1.606, 3.233, 15.517], [9.97, 3.348, 17.385], [9.28, 5.431, 20.625], [2.929, 6.962, 17.183], [1.586, 10.629, 19.403], [1.628, 6.864, 17.502], [8.405, 3.928, 14.274]]}, "run_times": ["melt and quench of 2 cells with the learned potential PET-MAD, 64 runs (174 atoms): 2,327 to 4,877 s each on 4 vCPUs (AMD EPYC, Intel Xeon).", "r²SCAN relaxation, 128 runs (174 atoms): 106 to 581 s each on 16 vCPUs (AMD EPYC, Intel Xeon).", "HSE06 single point, 4 runs (174 atoms): 406 to 969 s each on 16 vCPUs (AMD EPYC, Intel Xeon)."]}